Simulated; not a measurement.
{"what": "the O 1s XPS line, atom by atom", "series": ["the O 1s line in this stack, by the atom's bonds and depth, with typical atoms of the commonest and the most unlike bondings"], "stack": "nitrided SiO₂ on Si(001)", "model": "The clean cell has 262 atoms and is 12.2 × 12.2 Å in the plane. It repeats 18 Å of Si and 12 Å of amorphous SiO₂, with no vacuum. In the plane the Si has r²SCAN's lattice constant (a = 5.444 Å). The film is one small, fully bonded network of about 2.3 g/cm³, which stands in for the glass. It has six N atoms near interface 1 and three near interface 2, but its band edges and permittivity are taken as the pure oxide's. The channel's atoms with one, two and three bonds to O or N number 4, 4 and 2 at interface 1, and 4, 6 and 1 at interface 2. The cell is one of 48 networks that were annealed by switching bonds under a model of springs, with five H atoms on chosen sorts of site. The learned potential PET-MAD relaxed the lowest, and r²SCAN chose among eight for a low energy, a clean gap, a small field in the channel and a usual density. The cell was aged until 47 anneals and pushes with PET-MAD proposed nothing that r²SCAN put 0.01 eV lower. r²SCAN then relaxed its atoms and its period. A real interface has many local structures, and this is only one.", "method": "XPS binding energies by ΔSCF in VASP 6.6.1, with plane waves to 420 eV and PAW potentials, in the screened hybrid HSE06, the meta-GGA r²SCAN and the GGA PBEsol, each self-consistent. A binding energy is the total energy with one core electron taken from one atom, less the ground state's, with the atoms held. The valence electrons relax about the hole. The hole is spherical and has no spin, and the other core electrons are frozen, so there are no multiplets, spin–orbit splittings, satellites or widths. The structures were relaxed beforehand in our DFT code's HSE06. The runs have the one k-point (¼, ¼, ¼). The electron leaves the cell, and the hole's periodic images are removed by this study's own solution of Komsa and Pasquarello's model, with the layers' calculated optical permittivities. That leaves a lone hole at its nearest interface, with the thick layer on each side going on for ever, and with any layer of under 8.5 Å between them as it is. No layer has free carriers. The PAW files are H, N, O and Si_GW. VASP's warning from BRMIX comes once, as a charged cell's run starts from neutral atoms' densities, and is harmless there. Where mixing didn't settle, a run went on by direct minimisation, and any error from FEXCP is that first try's.", "known_errors": "Against measurements, this study's HSE06 values (r²SCAN's at metals) were off on average by 0.32 eV (28.4%) in 55 shifts of atoms at interfaces or defects (with the right sign in 50 of the 51 of 0.3 eV or more), 0.33 eV (12.1%) in 16 shifts between layers (with the right sign in 16 of the 16 of 0.3 eV or more) and 0.42 eV (42% of a typical shift of 1 eV) in 38 lines counted from another element's or from a metal's Fermi level. Our marks are 25% with nine right signs in ten for each of the first two groups, and 0.5 eV for the third. By those, the first misses. Without GeO₂'s values, whose miss led us to change Ge's PAW file, the first group was 0.29 eV (26.6%) off, and the first misses. 49 more measured values have no calculated one. A measured peak's assignment to a bonding is itself often inferred, and some were measured on another shell, as Ga's and Ge's 3d. Of the shifts in the first two groups, O's 12 were 0.50 eV (32.1%) off. As a test of the frozen core, HSE06's shifts between gas molecules were set against all-electron ΔSCF in PySCF: O 1s was, on average over 15 shifts, 0.02 eV (1%) off. In r²SCAN, a cell of twice the area moved six shifts in three clean stacks by up to 0.04 eV (4% of a shift of 1 eV), and a 4 × 4 mesh of k-points by up to 0.01. A shift between two layers includes this model's interface dipole. Its error can only be judged from the band offsets, which have the functional's own error too.", "conventions": "A shift is positive where the binding energy is higher, and counts from a layer's mean line in the clean stack: O 1s from that of the amorphous SiO₂. A mean line is that of the layer's regular inner atoms, with their mean initial state and the mean screening of up to three of them. A shift's initial-state part is that of the core's Kohn–Sham level in the ground state, and its final-state part is the rest, which comes from how the hole is screened. Each binding energy is calculated as a difference from the same line in a gas, and put on an absolute scale by the measured O 1s at 539.9 eV in H₂O (as given in Huang, J. Chem. Theory Comput., 20, 7990, 2024). A shift uses no measured value. The valence edge of Si is its bulk's, at the layer's middle in the clean stack, in each functional's own bands, and a crystal's includes spin–orbit coupling. Its distance from this cell's last filled level is our DFT code's, with r²SCAN's for PBEsol. A measurement from the Fermi level is higher by that level's height over the edge. An IAO charge is an atom's charge in our DFT code's intrinsic atomic orbitals, in HSE06, without the hole. Atoms keep their numbers in the clean stack. A depth counts from the plane that divides two layers, which an interface's own atoms can lie on either side of. Both interfaces are Si(001) under nitrided SiO₂.", "mean_lines": [{"line": "O 1s", "layer": "amorphous SiO₂", "inner_atoms": 36, "of_which_a_hole_counts_in_the_mean": 3, "shift_eV": "the zero", "O 1s binding energy from the valence edge of Si, eV": {"HSE06": 532.2, "r²SCAN": 532.53, "PBEsol": 532.69}, "standard_deviation_of_their_initial_state_shifts_in_PBEsol_eV": 0.14, "slope_of_the_layer's_initial_state_shifts_along_z_in_PBEsol_eV_per_nm": -0.05, "part of the line that is screening by the other layers, in the continuum model, eV": -0.22}], "atoms_with_a_hole": [{"atom": "O202", "place": "0.9 Å into the Si from interface 1", "bonds_angstrom": {"Si125": 1.632, "Si122": 1.632}, "bond_angles_degrees": [162], "iao_charge": -0.91, "O 1s shift, eV": {"HSE06": -1.2, "r²SCAN": -1.2, "PBEsol": -1.17}, "parts_of_PBEsol's_shift_eV": {"initial_state": 0.06, "final_state": -1.23}}, {"atom": "O244", "place": "5.4 Å into the amorphous SiO₂ from interface 1", "bonds_angstrom": {"Si181": 1.605, "Si182": 1.609}, "bond_angles_degrees": [133], "iao_charge": -0.92, "O 1s shift, eV": {"HSE06": 0.02, "r²SCAN": 0.01, "PBEsol": 0.01}, "parts_of_PBEsol's_shift_eV": {"initial_state": -0.01, "final_state": 0.02}}, {"atom": "O221", "place": "5.6 Å into the amorphous SiO₂ from interface 2", "bonds_angstrom": {"Si169": 1.633, "Si149": 1.646}, "bond_angles_degrees": [122], "iao_charge": -0.92, "O 1s shift, eV": {"HSE06": -0.03, "r²SCAN": -0.05, "PBEsol": -0.04}, "parts_of_PBEsol's_shift_eV": {"initial_state": -0.03, "final_state": -0.01}}, {"atom": "O253", "place": "5.3 Å into the amorphous SiO₂ from interface 2", "bonds_angstrom": {"Si159": 1.62, "Si183": 1.624}, "bond_angles_degrees": [149], "iao_charge": -0.92, "O 1s shift, eV": {"HSE06": 0.15, "r²SCAN": 0.15, "PBEsol": 0.13}, "parts_of_PBEsol's_shift_eV": {"initial_state": 0.15, "final_state": -0.02}}, {"atom": "O232", "place": "2.0 Å into the amorphous SiO₂ from interface 2", "bonds_angstrom": {"Si175": 1.62, "Si164": 1.626}, "bond_angles_degrees": [123], "iao_charge": -0.93, "O 1s shift, eV": {"HSE06": -0.18, "r²SCAN": -0.21, "PBEsol": -0.21}, "parts_of_PBEsol's_shift_eV": {"initial_state": -0.04, "final_state": -0.17}}], "agreement_of_the_functionals_on_those_shifts": {"margin": 0.1, "all methods": {"on_each_atom's_sign": {"agree": 3, "disagree": 0, "too_close_to_tell": 2}, "on_each_pair's_order": {"agree": 9, "disagree": 0, "too_close_to_tell": 1}}, "r²SCAN against HSE06": {"on_each_atom's_sign": {"agree": 3, "disagree": 0, "too_close_to_tell": 2}, "on_each_pair's_order": {"agree": 9, "disagree": 0, "too_close_to_tell": 1}, "mean_difference": -0.012, "mean_absolute_difference_as_percent_of_the_mean_size": 3.8, "mean_absolute_difference_in_changes_between_atoms_as_percent_of_their_mean_size": 2.8}, "PBEsol against HSE06": {"on_each_atom's_sign": {"agree": 3, "disagree": 0, "too_close_to_tell": 2}, "on_each_pair's_order": {"agree": 9, "disagree": 0, "too_close_to_tell": 1}, "mean_difference": -0.008, "mean_absolute_difference_as_percent_of_the_mean_size": 6.3, "mean_absolute_difference_in_changes_between_atoms_as_percent_of_their_mean_size": 4.5}}, "PBEsol's initial-state shifts of all the O atoms, with no hole": [{"layer": "amorphous SiO₂", "bonded_to": "two Si", "atoms": 79, "mean_eV": 0.02, "range_eV": [-0.31, 0.34]}], "median minutes for one hole on 32 CPUs, with each functional starting from the last one's orbitals": {"PBEsol": 4.2, "r²SCAN": 5.2, "HSE06": 23.0}, "run_times": ["single points of the ground state in VASP, in PBEsol, then r²SCAN, then HSE06 (262 atoms): 2,719 s on 32 vCPUs (AMD EPYC).", "single points with a core hole in VASP, in PBEsol, then r²SCAN, then HSE06, 5 runs (262 atoms): 1,530 to 2,645 s each on 32 vCPUs (AMD EPYC, Intel Xeon)."]}